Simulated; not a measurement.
{"formula": "Ti4CP2", "space_group": "Pbam", "property": "Bader charges", "method": {"name": "r²SCAN, with Bader's analysis of the density", "program": "our DFT code", "known_error": "In our tests on over 100 crystals, our DFT code's and VASP's mean charges of an element differed by 0.01 e in the median, and by about 0.3 e at most, in perchlorates, where our DFT code's match a calculation with all the electrons."}, "notes": ["A Bader charge is not an oxidation state: in a salt it's usually smaller, and in an alloy it also counts how the atoms share the space.", "Our own script averages the atoms' charges, and gives any maximum of the density on a bond between two like atoms of a non-metal or metalloid to those atoms.", "Electrons between the atoms, as in an electride, count as an atom's unless the density has a maximum there."], "structure": {"cell": {"a": 6.12, "b": 9.69, "c": 3.381}, "sites": [["Ti", "4g", 0.1204, 0.1949, 0], ["Ti", "4h", 0.216, 0.9449, 0.5], ["C", "2a", 0, 0, 0], ["P", "4h", 0.0844, 0.675, 0.5]], "relaxed_in": "r²SCAN", "starting_structure": "a calculated one from the Alexandria database"}, "values": {"mean_charges_e": {"Ti": 1.44, "C": -2.17, "P": -1.79}, "mean_basin_volumes_Å3": {"Ti": 10.2, "C": 14.7, "P": 22.4}}, "ground_state": {"method": "r²SCAN", "program": "our DFT code", "energy_above_hull_meV_per_atom": 56, "magnetic_order": "none"}, "run_times": {"this_property": ["Our DFT code, r²SCAN single point with Bader charges (14 atoms, 440 k-points): 8 s on 16 vCPUs (AMD EPYC)."]}}